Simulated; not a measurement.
{"formula": "YIr6Ge4", "space_group": "P-6m2", "property": "optical response and colour of a metal", "method": {"name": "r²SCAN", "program": "dft", "known_error": "In our tests on 21 metals, its reflectance near 633 nm missed the measured one by 4 percentage points in the median, but by 19 to 28 in copper, TiN and AuAl₂, and in an earlier test by 38 in VN."}, "notes": ["The spectrum is that of independent particles, without local fields or spin–orbit coupling. The free electrons' damping isn't calculated, but taken as 0.1 eV. The transitions between bands are smeared by 0.1 eV, and their lifetimes, which would smooth peaks and dips, are left out.", "A reflectance is a flat surface's at normal incidence, and the colour is that of its mirror reflection in daylight. They and ε are means over polarisations. The film is free-standing and has that mean ε, and the sunlight is AM1.5G. The sphere is far smaller than the wavelength, and a value for a range is a mean over photon energy.", "The lowest plasmon is taken as the first energy at which ε₁ rises through zero with an ε₂ under 2, or under 5 if that zero is sharp. The strongest peak of energy loss can lie far higher. Over 8 eV ε₁ often grazes zero, so the plasmon can be many eV wide, and another zero could have counted. Its energy hasn't been tested against measurement."], "values": {"unscreened_plasma_energy_of_free_electrons_eV": 2.64, "least_unscreened_plasma_energy_over_polarisations_eV": 2.38, "polarisation_of_plasmon_and_onset": "along c", "lowest_plasmon_eV": 21.61, "interband_onset_eV": null, "reflectance_percent": {"450 nm": 47, "550 nm": 49, "633 nm": 49, "650 nm": 50}, "permittivity_at_633_nm": {"ε1": 7.1, "ε2": 19}, "interband_ε2": {"0.5 eV": 34, "0.75 eV": 32, "1 eV": 28, "1.25 eV": 26, "1.5 eV": 22, "2 eV": 19, "3 eV": 17, "5 eV": 10}, "colour_CIELAB": {"L*": 75, "a*": 0, "b*": 1, "C*": 1}, "sunlight_absorbed_by_an_opaque_piece_percent": 49, "daylight_through_a_10_nm_film_percent": 24, "width_of_hyperbolic_range_eV": 0.0, "absorption_of_a_small_sphere_in_water_um2_per_um3": {"400 to 700 nm": 11, "700 to 1350 nm": 4.6}, "mean_interband_ε2_from_800_to_2500_nm": 28}, "structure": {"cell": {"a": 7.162, "c": 3.876}, "sites": [["Y", "1a", 0, 0, 0], ["Ir", "3j", 0.5339, 0.4661, 0], ["Ir", "3k", 0.1985, 0.8015, 0.5], ["Ge", "1c", "1/3", "2/3", 0], ["Ge", "3k", 0.806, 0.194, 0.5]], "relaxed_in": "r²SCAN", "starting_structure": "a guess, made by putting other elements into another crystal's structure, and relaxing or resizing it with learned potentials"}, "ground_state": {"method": "r²SCAN", "program": "dft", "energy_above_hull_meV_per_atom": 3, "magnetic_order": "none"}, "notes_on_the_results": {"notes": ["The free electrons' plasma energy is 2.64 eV (2.4 across c and 3.1 along c). The plasmon is given for light polarised along c, where the crystal conducts best. That polarisation's ε₁ first rises through zero at 0.67 eV, but with an ε₂ of 16 that is too damped to count as a plasmon. The lowest zero that is sharp, or has little loss, is the plasmon at 21.61 eV.", "For light polarised along c, the ε₂ of the transitions between bands is already over 1 at 0.3 eV, the lowest energy that is looked at, so no onset is given. A clear window, in which it stays under 1 just above the plasmon, is looked for only where the plasmon lies under 5 eV.", "The absorption of a small sphere of it in water has no strong, clear peak between 0.5 and 5 eV, but rises to 43 μm² per μm³ by 5 eV. The sphere's plasmon needs ε₁ near −3.5 and a small ε₂.", "From 5.74 eV to 6.80 eV, ε₁ is negative for one polarisation and positive for another, and that is the widest of several such stretches. But to count as hyperbolic it has to be larger in size than ε₂ in both, and no such range is 0.05 eV wide. Within that stretch it comes nearest at 6.20 eV, where ε is 1.5 + 9.3i across c and −1.1 + 8.7i along c."]}, "run_times": {"this_property": ["r²SCAN single point with independent-particle optics (11 atoms, 396 k-points, 173 bands, k·p interpolation between the k-points): 2.2 min on 4 vCPUs (AMD EPYC)."]}}